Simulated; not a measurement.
{"formula": "Cd4SeS3", "space_group": "Pmn2_1", "property": "second-order optical susceptibility", "method": {"name": "r²SCAN perturbation theory to third order, for the electrons at low frequency with the ions held, on the structure from r²SCAN+rVV10", "program": "The DFT code, with our own scripts for the figures over directions", "known_error": "In our tests on CdTe, ZnGeP₂, GaAs and ZnO, whose gaps in r²SCAN are under 1.5 eV, the largest entries were 1.2, 1.2, 1.35 and 3.2 times those measured with infrared light (ZnO's by Zu et al., arXiv:2304.14532), and a smaller entry was far rougher."}, "notes": ["The response has local fields but no excitons, and keeps r²SCAN's own gap, which is about 1.5 eV on its k-mesh, though a mesh can miss the band edges.", "d is half of χ⁽²⁾, in Voigt's notation with x, y and z along a, b and c. Symmetry, and Kleinman's at low frequency, gives the entries that aren't listed, and all change sign in the inverted crystal.", "A powder's d is Kurtz and Perry's root mean square over orientations, which ignores phase matching. The largest d is a size, without its sign.", "The remaining notes are on the crystal's structure and ground state.", "The gap in r²SCAN+rVV10 is typically 20 to 30% too narrow, by our tests."], "structure": {"cell": {"a": 8.371, "b": 7.25, "c": 6.812}, "sites": [["Cd", "2a", 0, 0.163, 0], ["Cd", "2a", 0, 0.8217, 0.4838], ["Cd", "4b", 0.2439, 0.6624, 0.9828], ["Se", "2a", 0, 0.1649, 0.6116], ["S", "2a", 0, 0.8295, 0.1113], ["S", "4b", 0.2491, 0.3342, 0.1104]], "relaxed_in": "r²SCAN+rVV10", "starting_structure": "a calculated one from the Alexandria database"}, "values": {"powder_d_pm_per_V": 8.67, "largest_d_with_pump_and_harmonic_polarised_alike_pm_per_V": 16.0, "light_polarised_for_that_d": "along c", "d_pm_per_V": {"d33": -16.0, "d32": 7.93, "d31": 7.89}, "refractive_indices_for_light_polarised": {"along a": 2.366, "along b": 2.367, "along c": 2.385}, "miller_ratio_pm_per_V": 0.087}, "measured": ["Measured on CdSe0.25S0.75 (alloy, P63mc): refractive index 2.32 (film, transmission)."], "ground_state": {"method": "r²SCAN+rVV10", "program": "dft", "energy_above_hull_meV_per_atom": 2, "magnetic_order": "none"}, "notes_on_the_results": {"notes": ["Miller's ratio is the powder's d over the cube of the mean linear susceptibility. The run bounds its own numerical error at 0.01 pm/V in an entry of d."]}, "run_times": {"this_property": ["r²SCAN DFPT Raman tensors and χ⁽²⁾ with their ground state (16 atoms, 48 k-points, 180-point k-mesh for the density and further k-points of its own for the field's response): 13 min on 16 vCPUs (AMD EPYC)."]}}